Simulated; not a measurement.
{"formula": "NiVO4", "space_group": "C2/m", "property": "vacancy", "of": {"defect": "O vacancy", "site": ["O", "4i", 0.1393, 0, 0.9963], "charge": 0}, "method": {"name": "r²SCAN+U (U = 2.4 eV on Ni and 1 eV on V) supercell, relaxed in a fixed cell", "program": "dft", "known_error": ""}, "notes": ["Those differ slightly, which adds to the error of any difference between the runs, and can by itself fail a check.", "It is in a ferromagnetic supercell of 96 atoms that repeats every 9.9 Å.", "The crystal is a metal, so the vacancy's electrons weren't started on chosen atoms, where a U might hold them.", "With a U, the energy of elemental O has a shift that is fitted to measured formation enthalpies.", "An element's sites are numbered in the order in which the structure lists them.", "The remaining notes are on the crystal's structure and ground state.", "r²SCAN+U can choose the wrong magnetic order, or give one to a crystal that really has none."], "caution": "Some of these results are doubtful; see the notes after them.", "values": {"formation_energy_with_its_atom_put_in_its_element_eV": 0.05, "the_same_with_no_atom_moved_eV": 3.19, "element_as": "O₂'s fitted energy", "change_of_net_moment_muB": 2.0}, "structure": {"cell": {"a": 11.467, "b": 3.68, "c": 6.596, "beta": 106.65}, "sites": [["Ni", "4i", 0.2058, 0, 0.3141], ["V", "4i", 0.1039, 0, 0.7407], ["O", "4i", 0.0503, 0, 0.3488], ["O", "4i", 0.1393, 0, 0.9963], ["O", "4i", 0.2596, 0, 0.6488], ["O", "4i", 0.3675, 0, 0.3072]], "relaxed_in": "r²SCAN+U (U = 2.4 eV on Ni and 1 eV on V)", "starting_structure": "a calculated one from the Alexandria database"}, "ground_state": {"method": "r²SCAN+U", "program": "dft", "energy_above_hull_meV_per_atom": 125, "magnetic_order": "ferromagnetic", "kind_of_order_is_decided_in_this_method": false}, "notes_on_the_results": {"notes": ["Of the sites that DFT relaxed, the cheapest is O2.", "Relaxing moves the nearest atom, V, by 0.62 Å outwards. The distances that shorten by 0.4 Å or more, to under 3.6 Å, are 1 O–V from 2.48 to 1.79 Å, 1 Ni–V from 3.34 to 2.90 Å and 2 O–V from 3.80 to 3.40 Å.", "A learned potential (PET-OMat) gave DFT its first guesses, and found no other low minimum by pushing the atoms around this vacancy. From the undistorted crystal, DFT reached the same energy. Also relaxed: O4 from a pushed guess, 0.45 eV higher (its largest move is O's 0.60 Å); O4 from its first guess, 0.55 eV higher (its largest move is O's 0.48 Å); O3, 0.68 eV higher (its largest move is O's 0.29 Å); O1, 0.86 eV higher. That comparison is only on the relaxation's coarser k-points.", "The crystal lies above a mixture that has elemental O, so O's chemical potential in it may be above the element's, which would raise the energy by as much.", "The remaining notes are on the crystal's structure and ground state.", "The magnetic order is undecided, since the lowest states are too close to rank with confidence.", "The crystal comes out as a metal with its U, which suits insulators: a U favours moments, and an order of charges or orbitals that would open a gap can be missed."]}, "run_times": {"this_property": ["The learned potential PET-OMat, relaxations of a supercell with a vacancy (95 atoms, 4 defect positions): 3.6 min on 16 vCPUs (AMD EPYC).", "r²SCAN+U relaxation in a fixed cell, 5 runs (18 k-points, spin-polarised): from 3.1 min (96 atoms, 7 steps) to 18 min (95 atoms, 23 steps) on 16 vCPUs (AMD EPYC), summing to 42 min.", "r²SCAN+U relaxation in a fixed cell, 4 runs (95 atoms, 18 k-points, spin-polarised): from 15 s (12 steps) to 19 s (17 steps) on one H100 GPU, summing to 66 s.", "r²SCAN+U single point, 2 runs (12 atoms, spin-polarised): 11 s (144 k-points) and 79 s (1,152 k-points) on 4 vCPUs (AMD EPYC 9R45).", "r²SCAN+U single point, 3 runs (95 atoms, 18 k-points, spin-polarised): 7 to 8 s each on one H100 GPU, summing to 23 s.", "r²SCAN+U single point (95 atoms, 144 k-points, spin-polarised): 9.3 min on 32 vCPUs (AMD EPYC).", "r²SCAN+U single point (95 atoms, 18 k-points, spin-polarised): 35 s on one H100 GPU.", "Together these used 17 vCPU-hours and 2.1 min of an H100.", "Its runs, timed or not, include those on the perfect crystal, but not any shared ones behind its element's energy."]}}